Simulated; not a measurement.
{"formula": "TiB", "space_group": "Pnma", "property": "magnetic order and moments", "units": {"net spin moment": "μB per formula unit"}, "notes": ["The measured volume is a single paper's, mostly at room temperature, and other papers' can differ from it by 1 or 2%.", "A ground state's magnetic order is among collinear orders.", "A ground state's net spin moment is of the spins alone.", "A hybrid's magnetic order is among a few collinear orders from r²SCAN's search.", "The starting structure is a measured one from the Crystallography Open Database, with 8 atoms in the primitive cell.", "Each ground state has the lowest of a few collinear magnetic orders, which needn't be the real crystal's.", "A method without structure_from relaxed the crystal itself. Its time sums all of its runs on this crystal, with any search of magnetic orders. A method with structure_from starts from that ground state, whose runs its time leaves out, and so does one with relaxed_again_from, which then relaxes the crystal by its own method. Runs on elements and free atoms, which many crystals share, are mostly left out too. Machines differ, so like runs' times can differ severalfold. K-points are counted before symmetry."], "calculated": {"the local density approximation": [{"method": "LDA", "program": "our DFT code", "values": {"magnetic order": "none", "net spin moment": 0.0}, "volume_above_measured_percent": -4.9, "vCPU_hours": 0.046, "longest_run": "Our DFT code, LDA relaxation (8 atoms, 432 k-points, 6 steps): 8 s on 4 vCPUs (AMD EPYC)"}], "GGAs": [{"method": "AM05", "program": "VASP 6.6.1", "values": {"magnetic order": "none", "net spin moment": 0.0}, "volume_above_measured_percent": -2.8}, {"method": "BLYP", "program": "our DFT code", "values": {"magnetic order": "none", "net spin moment": 0.0}, "volume_above_measured_percent": 2.5, "vCPU_hours": 0.058, "longest_run": "Our DFT code, BLYP single point (8 atoms, 960 k-points): 12 s on 4 vCPUs (AMD EPYC)"}, {"method": "PBE", "program": "VASP 6.6.1", "values": {"magnetic order": "none", "net spin moment": 0.0}, "volume_above_measured_percent": -0.2}, {"method": "PBE", "program": "our DFT code", "values": {"magnetic order": "none", "net spin moment": 0.0}, "volume_above_measured_percent": -0.2, "vCPU_hours": 0.059, "longest_run": "Our DFT code, PBE relaxation (8 atoms, 432 k-points, 6 steps): 14 s on 4 vCPUs (AMD EPYC)"}, {"method": "PBEsol", "program": "our DFT code", "values": {"magnetic order": "none", "net spin moment": 0.0}, "volume_above_measured_percent": -2.6, "vCPU_hours": 0.047, "longest_run": "Our DFT code, PBEsol single point (8 atoms, 360 k-points, spin-polarised, light settings): 9 s on 4 vCPUs (AMD EPYC)"}, {"method": "PBEsol", "program": "VASP 6.6.1", "values": {"magnetic order": "none", "net spin moment": 0.0}, "volume_above_measured_percent": -2.6}, {"method": "revPBE", "program": "our DFT code", "values": {"magnetic order": "none", "net spin moment": 0.0}, "volume_above_measured_percent": 1.3, "vCPU_hours": 0.049, "longest_run": "Our DFT code, revPBE relaxation (8 atoms, 432 k-points, 7 steps): 12 s on 4 vCPUs (AMD EPYC)"}, {"method": "RPBE", "program": "our DFT code", "values": {"magnetic order": "none", "net spin moment": 0.0}, "volume_above_measured_percent": 1.7, "vCPU_hours": 0.054, "longest_run": "Our DFT code, RPBE single point (8 atoms, 360 k-points, spin-polarised, light settings): 11 s on 4 vCPUs (AMD EPYC)"}], "GGAs with dispersion forces": [{"method": "BEEF-vdW", "program": "VASP 6.6.1", "values": {"magnetic order": "none", "net spin moment": 0.0}, "volume_above_measured_percent": -0.5}, {"method": "optB86b-vdW", "program": "VASP 6.6.1", "values": {"magnetic order": "none", "net spin moment": 0.0}, "volume_above_measured_percent": -1.3}, {"method": "optB88-vdW", "program": "VASP 6.6.1", "values": {"magnetic order": "none", "net spin moment": 0.0}, "volume_above_measured_percent": -0.5}, {"method": "PBE+D3", "program": "our DFT code", "values": {"magnetic order": "none", "net spin moment": 0.0}, "volume_above_measured_percent": -3.6, "vCPU_hours": 0.048, "longest_run": "Our DFT code, PBE+D3 single point (8 atoms, 360 k-points, spin-polarised, light settings): 8 s on 4 vCPUs (AMD EPYC)"}, {"method": "rev-vdW-DF2", "program": "VASP 6.6.1", "values": {"magnetic order": "none", "net spin moment": 0.0}, "volume_above_measured_percent": -1.3}, {"method": "revPBE+D3", "program": "our DFT code", "values": {"magnetic order": "none", "net spin moment": 0.0}, "volume_above_measured_percent": -5.4, "vCPU_hours": 0.054, "longest_run": "Our DFT code, revPBE+D3 relaxation (8 atoms, 432 k-points, 6 steps): 13 s on 4 vCPUs (AMD EPYC)"}, {"method": "rVV10", "program": "VASP 6.6.1", "values": {"magnetic order": "none", "net spin moment": 0.0}, "volume_above_measured_percent": 0.2}, {"method": "vdW-DF-cx", "program": "VASP 6.6.1", "values": {"magnetic order": "none", "net spin moment": 0.0}, "volume_above_measured_percent": -1.8}, {"method": "vdW-DF2", "program": "VASP 6.6.1", "values": {"magnetic order": "none", "net spin moment": 0.0}, "volume_above_measured_percent": 3.0}, {"method": "vdW-DF3-opt2", "program": "VASP 6.6.1", "values": {"magnetic order": "none", "net spin moment": 0.0}, "volume_above_measured_percent": -1.7}], "meta-GGAs": [{"method": "LAK", "program": "VASP 6.6.1", "values": {"magnetic order": "none", "net spin moment": 0.0}, "volume_above_measured_percent": 1.0}, {"method": "MS2", "program": "VASP 6.6.1", "values": {"magnetic order": "none", "net spin moment": 0.0}, "volume_above_measured_percent": -1.5}, {"method": "revTPSS", "program": "VASP 6.6.1", "values": {"magnetic order": "none", "net spin moment": 0.0}, "volume_above_measured_percent": -2.0}, {"method": "r²SCAN", "program": "our DFT code", "values": {"magnetic order": "none", "net spin moment": 0.0}, "volume_above_measured_percent": -0.8, "vCPU_hours": 0.094, "longest_run": "Our DFT code, r²SCAN single point with band energies (8 atoms, 500 k-points, bands at 420 k-points): 9 s on 16 vCPUs (AMD EPYC)"}, {"method": "r²SCAN", "program": "VASP 6.6.1", "values": {"magnetic order": "none", "net spin moment": 0.0}, "volume_above_measured_percent": -0.8}, {"method": "r²SCAN", "program": "ABINIT 10.8.3", "values": {"magnetic order": "none", "net spin moment": 0.0}, "volume_above_measured_percent": -0.2}, {"method": "r²SCAN+D3", "program": "our DFT code", "values": {"magnetic order": "none", "net spin moment": 0.0}, "volume_above_measured_percent": -2.3, "vCPU_hours": 0.07, "longest_run": "Our DFT code, r²SCAN+D3 single point (8 atoms, 1,008 k-points): 7 s on 4 vCPUs (AMD EPYC)"}, {"method": "r²SCAN+D4", "program": "our DFT code", "values": {"magnetic order": "none", "net spin moment": 0.0}, "volume_above_measured_percent": -1.7, "vCPU_hours": 0.073, "longest_run": "Our DFT code, r²SCAN+D4 single point (8 atoms, 360 k-points, spin-polarised, light settings): 7 s on 4 vCPUs (AMD EPYC)"}, {"method": "r²SCAN+rVV10", "program": "our DFT code", "values": {"magnetic order": "none", "net spin moment": 0.0}, "volume_above_measured_percent": -1.2, "vCPU_hours": 0.11, "longest_run": "Our DFT code, r²SCAN+rVV10 single point with band energies (8 atoms, 540 k-points, bands at 420 k-points): 11 s on 16 vCPUs (AMD EPYC)"}, {"method": "r²SCAN-L", "program": "VASP 6.6.1", "values": {"magnetic order": "none", "net spin moment": 0.0}, "volume_above_measured_percent": -0.9}, {"method": "SCAN", "program": "VASP 6.6.1", "values": {"magnetic order": "none", "net spin moment": 0.0}, "volume_above_measured_percent": -1.3}], "hybrid functionals": [{"method": "B3LYP", "program": "our DFT code", "values": {"magnetic order": "none", "net spin moment": 0.0}, "volume_above_measured_percent": -0.2, "vCPU_hours": 3.2, "longest_run": "Our DFT code, B3LYP single point (8 atoms, 128 k-points, spin-polarised): 6.5 min on 16 vCPUs (Intel Xeon)"}, {"method": "HSE06", "program": "our DFT code", "values": {"magnetic order": "none", "net spin moment": 0.0}, "volume_above_measured_percent": -2.1, "vCPU_hours": 1.2, "longest_run": "Our DFT code, HSE06 relaxation (8 atoms, 128 k-points, 5 steps): 2.0 min on 16 vCPUs (AMD EPYC)"}, {"method": "HSE06", "program": "VASP 6.6.1", "qualified_as": {"magnetic order": "its energy against the other sort of order wasn't established"}, "values": {"magnetic order": "ferromagnetic", "net spin moment": 0.25}, "volume_above_measured_percent": -2.1}, {"method": "HSE06+D3", "program": "our DFT code", "values": {"magnetic order": "none", "net spin moment": 0.0}, "volume_above_measured_percent": -6.1, "vCPU_hours": 1.2, "longest_run": "Our DFT code, HSE06+D3 relaxation (8 atoms, 128 k-points, 7 steps): 1.7 min on 16 vCPUs (AMD EPYC)"}, {"method": "HSEsol", "program": "our DFT code", "values": {"magnetic order": "none", "net spin moment": 0.0}, "volume_above_measured_percent": -3.7, "vCPU_hours": 1.6, "longest_run": "Our DFT code, HSEsol single point (8 atoms, 128 k-points, spin-polarised): 1.9 min on 16 vCPUs (Intel Xeon)"}, {"method": "PBE0", "program": "our DFT code", "values": {"magnetic order": "none", "net spin moment": 0.0}, "volume_above_measured_percent": -2.3, "vCPU_hours": 1.2, "longest_run": "Our DFT code, PBE0 single point (8 atoms, 128 k-points, spin-polarised): 2.0 min on 16 vCPUs (AMD EPYC)"}, {"method": "r²SCAN0", "program": "our DFT code", "values": {"magnetic order": "none", "net spin moment": 0.0}, "volume_above_measured_percent": -2.5, "vCPU_hours": 2.1, "longest_run": "Our DFT code, r²SCAN0 single point (8 atoms, 128 k-points, spin-polarised): 4.8 min on 16 vCPUs (AMD EPYC)"}, {"method": "r²SCANh", "program": "our DFT code", "values": {"magnetic order": "none", "net spin moment": 0.0}, "volume_above_measured_percent": -1.5, "vCPU_hours": 1.7, "longest_run": "Our DFT code, r²SCANh relaxation (8 atoms, 128 k-points, 5 steps): 3.0 min on 16 vCPUs (Intel Xeon)"}]}, "without_a_value": [{"methods": ["OFR2 in VASP"], "why": "Our set-up doesn't run it."}]}